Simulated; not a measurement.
{"formula": "C2H4O2N2", "space_group": "P2_1/c", "property": "phonon spectrum", "method": {"name": "harmonic phonons by finite displacements in r²SCAN+rVV10", "program": "The DFT code for the forces and phonopy 4.13 for the interpolation, with our own scripts for the force constants and sums", "known_error": "In our tests of r²SCAN on insulators without moments, the highest optical frequency at Γ, without any longitudinal shift, was typically 1.3% from the measured one (91 crystals) and the entropy at 298 K 1.2% (62), with nine in ten within about 6 and 4%, but one soft polar mode was 30% too low."}, "notes": ["The force constants are from frozen waves at 8 distinct wavevectors, on a superlattice that is at least 6 Å across.", "The LO–TO splitting is from Born charges and ε∞ found by perturbation theory with r²SCAN.", "The optical frequencies at Γ are without the shift of the longitudinal modes.", "The sums over the modes are given whether or not the crystal survives to each temperature, and leave out anharmonicity and thermal expansion.", "The low modes, which move whole molecules or free atoms against one another, weren't tested against measurement.", "An instability between the calculated wavevectors could be missed, as could a weak one to a uniform strain.", "The Debye temperature is that of a Debye spectrum with the same mean frequency, and can lie far from the usual one, which rests on the sound waves.", "The dispersion's lines are in the reciprocal axes of the conventional cell, and run from Γ up to the wave that doubles the primitive cell. A point with * is interpolated, which is least sure for the lowest branches, and can make a real mode imaginary. At ζ = 0 the longitudinal modes have their shift for that direction. On a superlattice under 10 Å across, a low mode with * can be off by half or more, as one was in our test of HfVGe. Here the interpolation may well make the lowest modes too soft.", "Wavevectors q are in the reciprocal axes of the conventional cell.", "The remaining notes are on the crystal's structure and ground state.", "In a crystal of molecules, the gap in r²SCAN+rVV10 was typically 35 to 45% narrower than by G₀W₀ in our tests."], "caution": "Some of these results are doubtful; see the notes after them.", "structure": {"cell": {"a": 3.384, "b": 6.15, "c": 8.778, "beta": 110.59}, "sites": [["C", "4e", 0.1071, 0.2217, 0.1381], ["H", "4e", 0.0212, 0.6131, 0.8718], ["H", "4e", 0.2927, 0.6698, 0.5996], ["O", "4e", 0.3834, 0.1506, 0.2623], ["N", "4e", 0.0645, 0.6052, 0.4967]], "relaxed_in": "r²SCAN+rVV10", "starting_structure": "a measured one from the Crystallography Open Database"}, "values": {"has_imaginary_modes": false, "highest_frequency_cm-1": 3141, "optical_frequencies_at_gamma_cm-1": [79, 99, 100, 102, 119, 141, 165, 168, 192, 204, 209, 225, 269, 306, 340, 352, 352, 490, 495, 731, 769, 823, 842, 843, 851, 876, 891, 987, 989, 1004, 1008, 1069, 1076, 1254, 1264, 1265, 1278, 1385, 1390, 1406, 1410, 1501, 1526, 1595, 1613, 1639, 1644, 1701, 1761, 3011, 3027, 3050, 3058, 3059, 3065, 3090, 3117], "highest_longitudinal_frequency_at_gamma_cm-1": 3140, "frequencies_at_zone_boundary_cm-1": {"q = (0, 0, 1/2)": [41, 41, 83, 83, 99, 99, 133, 133, 148, 148, 159, 159, 202, 202, 238, 238, 334, 334, 351, 351, 492, 492, 757, 757, 834, 834, 850, 850, 883, 883, 988, 988, 1006, 1006, 1073, 1073, 1265, 1265, 1273, 1273, 1393, 1393, 1409, 1409, 1514, 1514, 1615, 1615, 1670, 1670, 1748, 1748, 3043, 3043, 3058, 3058, 3073, 3073, 3119, 3119], "q = (0, 1/2, 0)": [57, 57, 82, 82, 109, 109, 118, 118, 141, 141, 158, 158, 198, 198, 260, 260, 341, 341, 362, 362, 490, 490, 749, 749, 831, 831, 861, 861, 881, 881, 991, 991, 1002, 1002, 1069, 1069, 1253, 1253, 1277, 1277, 1392, 1392, 1402, 1402, 1518, 1518, 1611, 1611, 1648, 1648, 1722, 1722, 3018, 3018, 3057, 3057, 3062, 3062, 3117, 3117], "q = (1/2, 0, 0)": [59, 74, 97, 118, 132, 133, 138, 145, 147, 165, 173, 188, 189, 191, 221, 269, 311, 352, 374, 383, 506, 510, 734, 765, 844, 851, 868, 878, 879, 893, 989, 993, 1005, 1006, 1063, 1074, 1249, 1261, 1269, 1275, 1387, 1389, 1402, 1410, 1507, 1525, 1592, 1603, 1622, 1638, 1710, 1717, 3011, 3027, 3047, 3057, 3064, 3066, 3074, 3110], "q = (0, 1/2, 1/2)": [65, 65, 76, 76, 82, 82, 141, 141, 146, 146, 165, 165, 200, 200, 243, 243, 333, 333, 357, 357, 489, 489, 750, 750, 832, 832, 859, 859, 886, 886, 991, 991, 1002, 1002, 1072, 1072, 1255, 1255, 1279, 1279, 1392, 1392, 1408, 1408, 1516, 1516, 1627, 1627, 1639, 1639, 1722, 1722, 3040, 3040, 3055, 3055, 3065, 3065, 3105, 3105], "q = (1/2, 1/2, 1/2)": [88, 88, 123, 123, 125, 125, 140, 140, 152, 152, 171, 171, 181, 181, 243, 243, 330, 330, 386, 386, 504, 504, 752, 752, 845, 845, 876, 876, 888, 888, 993, 993, 1002, 1002, 1068, 1068, 1251, 1251, 1273, 1273, 1390, 1390, 1405, 1405, 1518, 1518, 1605, 1605, 1623, 1623, 1712, 1712, 3034, 3034, 3046, 3046, 3066, 3066, 3083, 3083], "q = (1/2, 1/2, 0)": [90, 90, 102, 102, 140, 140, 143, 143, 152, 152, 162, 162, 186, 186, 241, 241, 339, 339, 386, 386, 504, 504, 750, 750, 848, 848, 871, 871, 891, 891, 993, 993, 1001, 1001, 1066, 1066, 1251, 1251, 1273, 1273, 1390, 1390, 1404, 1404, 1518, 1518, 1591, 1591, 1641, 1641, 1707, 1707, 3018, 3018, 3053, 3053, 3063, 3063, 3094, 3094], "q = (1/2, 0, 1/2)": [99, 99, 115, 115, 131, 131, 152, 152, 159, 159, 162, 162, 187, 187, 234, 234, 334, 334, 380, 380, 508, 508, 752, 752, 849, 849, 876, 876, 882, 882, 991, 991, 1005, 1005, 1068, 1068, 1255, 1255, 1270, 1270, 1388, 1388, 1406, 1406, 1518, 1518, 1597, 1597, 1633, 1633, 1711, 1711, 3037, 3037, 3048, 3048, 3066, 3066, 3081, 3081]}, "dispersion_cm-1": {"(ζ, 0, 0)": {"ζ = 0": [0, 0, 0, 79, 99, 100, 102, 119, 143, 165, 182, 192, 204, 209, 225, 269, 306, 352, 352, 366, 490, 495, 731, 783, 823, 843, 849, 851, 876, 891, 987, 989, 1004, 1008, 1069, 1076, 1254, 1265, 1272, 1278, 1390, 1394, 1406, 1410, 1502, 1526, 1595, 1639, 1644, 1679, 1701, 1761, 3027, 3050, 3057, 3058, 3065, 3090, 3097, 3117], "ζ = 1/4*": [63, 74, 95, 103, 110, 115, 130, 137, 148, 161, 165, 167, 197, 199, 230, 238, 332, 336, 368, 371, 498, 503, 750, 757, 835, 851, 856, 870, 880, 885, 988, 991, 1005, 1007, 1069, 1071, 1256, 1259, 1268, 1274, 1390, 1391, 1406, 1409, 1514, 1517, 1604, 1610, 1644, 1659, 1705, 1728, 3036, 3039, 3051, 3056, 3063, 3067, 3084, 3106], "ζ = 1/2": [59, 74, 97, 118, 132, 133, 138, 145, 147, 165, 173, 188, 189, 191, 221, 269, 311, 352, 374, 383, 506, 510, 734, 765, 844, 851, 868, 878, 879, 893, 989, 993, 1005, 1006, 1063, 1074, 1249, 1261, 1269, 1275, 1387, 1389, 1402, 1410, 1507, 1525, 1592, 1603, 1622, 1638, 1710, 1717, 3011, 3027, 3047, 3057, 3064, 3066, 3074, 3110]}, "(0, ζ, 0)": {"ζ = 0": [0, 0, 0, 79, 100, 100, 102, 119, 141, 165, 168, 192, 204, 209, 225, 306, 308, 340, 352, 371, 490, 495, 731, 769, 831, 842, 843, 851, 876, 891, 987, 989, 1004, 1008, 1069, 1076, 1255, 1264, 1265, 1278, 1385, 1390, 1406, 1410, 1501, 1540, 1595, 1613, 1644, 1645, 1701, 1761, 3011, 3027, 3053, 3058, 3059, 3065, 3117, 3121], "ζ = 1/4*": [29, 56, 58, 88, 88, 96, 109, 130, 137, 150, 168, 178, 202, 203, 236, 284, 327, 346, 352, 369, 489, 493, 736, 763, 831, 833, 854, 857, 876, 888, 989, 990, 1003, 1006, 1068, 1074, 1253, 1257, 1272, 1278, 1387, 1392, 1403, 1407, 1506, 1533, 1603, 1613, 1644, 1647, 1707, 1747, 3013, 3024, 3054, 3058, 3060, 3064, 3117, 3119], "ζ = 1/2": [57, 57, 82, 82, 109, 109, 118, 118, 141, 141, 158, 158, 198, 198, 260, 260, 341, 341, 362, 362, 490, 490, 749, 749, 831, 831, 861, 861, 881, 881, 991, 991, 1002, 1002, 1069, 1069, 1253, 1253, 1277, 1277, 1392, 1392, 1402, 1402, 1518, 1518, 1611, 1611, 1648, 1648, 1722, 1722, 3018, 3018, 3057, 3057, 3062, 3062, 3117, 3117]}, "(0, 0, ζ)": {"ζ = 0": [0, 0, 0, 79, 99, 100, 102, 119, 146, 165, 168, 192, 204, 209, 228, 269, 306, 344, 352, 352, 490, 495, 731, 782, 823, 843, 851, 852, 876, 891, 987, 989, 1004, 1008, 1069, 1076, 1254, 1265, 1278, 1281, 1390, 1397, 1406, 1410, 1501, 1526, 1595, 1639, 1644, 1701, 1721, 1761, 3027, 3050, 3058, 3058, 3065, 3090, 3117, 3118], "ζ = 1/4*": [20, 40, 68, 69, 100, 102, 104, 129, 143, 163, 164, 180, 202, 206, 229, 256, 316, 344, 345, 355, 490, 494, 739, 775, 826, 844, 846, 853, 878, 889, 987, 989, 1005, 1007, 1070, 1075, 1257, 1267, 1274, 1279, 1391, 1396, 1407, 1410, 1505, 1522, 1601, 1629, 1654, 1688, 1733, 1758, 3033, 3048, 3058, 3058, 3067, 3084, 3118, 3119], "ζ = 1/2": [41, 41, 83, 83, 99, 99, 133, 133, 148, 148, 159, 159, 202, 202, 238, 238, 334, 334, 351, 351, 492, 492, 757, 757, 834, 834, 850, 850, 883, 883, 988, 988, 1006, 1006, 1073, 1073, 1265, 1265, 1273, 1273, 1393, 1393, 1409, 1409, 1514, 1514, 1615, 1615, 1670, 1670, 1748, 1748, 3043, 3043, 3058, 3058, 3073, 3073, 3119, 3119]}}, "density_of_states": {"bin_width_cm-1": 200, "percent_of_modes": [22, 11, 3, 3, 13, 7, 10, 8, 9, 0, 0, 0, 0, 0, 0, 13]}, "mean_frequency_cm-1": 1094, "mean_frequency_by_element_cm-1": {"C": 914, "H": 1674, "O": 458, "N": 752}, "debye_temperature_of_the_mean_frequency_K": 2099, "widest_gap_cm-1": 1249, "branch_groups": [{"branches": 14, "range_cm-1": [0, 209], "kinetic_energy_percent": {"O": 42, "N": 29, "C": 22}}, {"branches": 6, "range_cm-1": [221, 395], "kinetic_energy_percent": {"O": 48, "C": 20, "N": 17, "H": 15}}, {"branches": 2, "range_cm-1": [489, 510], "kinetic_energy_percent": {"N": 56, "C": 20, "H": 17}}, {"branches": 2, "range_cm-1": [731, 788], "kinetic_energy_percent": {"N": 36, "O": 32, "C": 23}}, {"branches": 6, "range_cm-1": [823, 893], "kinetic_energy_percent": {"H": 66, "C": 22}}, {"branches": 2, "range_cm-1": [987, 993], "kinetic_energy_percent": {"H": 65, "C": 30}}, {"branches": 2, "range_cm-1": [1001, 1008], "kinetic_energy_percent": {"H": 67, "C": 30}}, {"branches": 2, "range_cm-1": [1063, 1076], "kinetic_energy_percent": {"N": 71, "H": 18, "O": 10}}, {"branches": 4, "range_cm-1": [1249, 1281], "kinetic_energy_percent": {"H": 47, "N": 27, "C": 19}}, {"branches": 4, "range_cm-1": [1385, 1410], "kinetic_energy_percent": {"H": 73, "O": 17}}, {"branches": 2, "range_cm-1": [1501, 1540], "kinetic_energy_percent": {"H": 58, "N": 25, "C": 15}}, {"branches": 6, "range_cm-1": [1589, 1761], "kinetic_energy_percent": {"C": 45, "H": 24, "N": 17, "O": 14}}, {"branches": 8, "range_cm-1": [3010, 3141], "kinetic_energy_percent": {"H": 91}}], "zero_point_energy_meV_per_atom": 203.5, "vibrational_free_energy_meV_per_atom": {"50 K": 203, "100 K": 202, "200 K": 196, "298 K": 186, "600 K": 136, "1000 K": 32}, "vibrational_entropy_J_per_K_mol_atoms": {"50 K": 1.1, "100 K": 3.6, "200 K": 8.0, "298 K": 11.5, "600 K": 20.3, "1000 K": 29.3}, "isochoric_heat_capacity_J_per_K_mol_atoms": {"50 K": 2.3, "100 K": 4.9, "200 K": 7.7, "298 K": 9.9, "600 K": 15.5, "1000 K": 19.5}, "isochoric_specific_heat_at_298_K_J_per_g_K": 1.13, "mean_on_site_force_constant_N_per_m": {"C": 929, "H": 223, "O": 436, "N": 832}, "rms_displacement_along_one_axis_at_298_K_Å": null, "rms_displacement_along_one_axis_at_0_K_Å": null, "rms_displacement_by_axis_at_298_K_Å": null}, "measured": ["Measured: heat capacity 99.12 J/(mol K) (298.15 K, quoted from NIST WebBook)."], "ground_state": {"method": "r²SCAN+rVV10", "program": "dft", "energy_above_hull_meV_per_atom": 232, "magnetic_order": "none"}, "notes_on_the_results": {"notes": ["No mode is imaginary at the wavevectors that were calculated. Between them the interpolation dips to 5i cm⁻¹ in a few modes, which is probably its own error.", "The zone's boundary is listed only where a wave doubles the cell. The softest mode there has 45% of its kinetic energy on O, 26% on N and 25% on C, and moves the atoms mostly along a. O moves furthest.", "The displacements are unsettled and may be far off, and the sums at 50 to 200 K are less sure than the rest, since they rest on the longest waves, which the interpolation makes too soft.", "The remaining notes are on the crystal's structure and ground state.", "Learned potentials relaxed some other structures of this formula and put them higher, and DFT didn't calculate them, so one may still be lower."]}, "run_times": {"this_property": ["r²SCAN+rVV10 single point (20 atoms, 64 k-points): 18 s on 4 vCPUs (Intel Xeon).", "r²SCAN+rVV10 single point, 137 runs: from 3 s (20 atoms, 64 k-points) to 17 s (40 atoms, 32 k-points) on 16 vCPUs, summing to 20 min.", "r²SCAN DFPT permittivity and Born charges with their ground state (20 atoms, 60 k-points, further k-points of its own for the field's response): 8 s on 16 vCPUs (Intel Xeon).", "phonopy, phonon spectrum and thermal properties from given force constants (20 atoms): 9 s on 4 vCPUs (AMD EPYC).", "phonopy, phonon density of states from given force constants (20 atoms): 3 s on 4 vCPUs (AMD EPYC).", "phonopy, phonon dispersion from given force constants (20 atoms): 2 s on 4 vCPUs (AMD EPYC).", "Together these used 5.5 vCPU-hours."]}}